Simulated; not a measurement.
{"material": "amorphous SiO₂/largely crystalline HfO₂ with an oxide layer of 50% Ga and 50% Ta", "family": "dipole layers between amorphous silica and largely crystalline hafnia", "design": {"dopant": "Ta", "codopant": "Ga", "share": 50}, "added_cations_1e14_per_cm2": {"Ga": 3.63, "Ta": 3.63}, "method": "Learned potentials made this structure. NEP89 quenched the two films, and PET-MAD relaxed them, and then, with every mass set to 25 u, melted the middle of the stack at 5000 K, held it at 3200 K for 4.5 ps, cooled it to 1400 K in 9 ps and then to 100 K, and relaxed it. r²SCAN at 500 eV (PAW, Γ point, dipole correction) then relaxed it for up to 12 steps, towards 0.12 eV/Å. Atoms tagged 0 stayed where the potentials put them, and those tagged 2 moved as one body. The undoped stacks' and crystalline oxides' values were calculated beforehand in the DFT code, with the same PAW files. A threshold shift is the vacuum step of a blank, which is the same stack with a layer of HfO₂, less this stack's.", "check_against_measurements": "This method missed its check: for six elements, differences between mean shifts were 0.32 V off, where 0.25 was allowed and predicting no change gives 0.44. That supports a large change's direction, and not its size. The other quantities are unchecked. No measured shift was compared for Ga.", "limits": "There is no silicon channel, gate metal or fixed charge, and the layer was put at the interface by hand. The potentials have no explicit long-range electrostatics. PET-MAD's energies favour large dipoles more than r²SCAN's do, so it probably exaggerates differences between layers. The slab's free faces can set its gap. The melt's height is fixed by an assumed volume for each oxide, which the added thickness mostly repeats.", "note": "This is one small glass. Its step scatters from glass to glass by 0.6 to 1.2 V, depending on the layer, so only the mean of many is a prediction. A state's shares are as the DFT code divides it among the atoms, and another division would give other shares.", "zero_of_the_shifts": "The blank only adds HfO₂ to HfO₂, which should shift nothing, yet its vacuum step lies 0.26 ± 0.05 V from that of the stack with no layer, for an unknown cause. So the zero of these shifts is unsure by about that much, and those from the blank were mostly more negative than the measured ones.", "threshold_shift_of_all_cells_V": {"mean": 0.022, "standard_error": 0.058, "cells": 127, "mean_from_the_stack_with_no_layer": 0.29}, "r2SCAN": {"vacuum_step_hafnia_less_silica_eV": -1.206, "slab_gap_eV": 3.597, "highest_filled_state_shares": {"O": 0.95, "Si": 0.01, "Hf": 0.0, "Ga": 0.04, "Ta": 0.0}, "lowest_empty_state_shares": {"O": 0.34, "Si": 0.01, "Hf": 0.02, "Ga": 0.01, "Ta": 0.62}, "threshold_shift_V": 0.24, "largest_force_left_eV_per_angstrom": 0.09, "dopants": {"Ga": {"effective_coordination_number": 3.88, "oxygen_bond_angstrom": 1.85, "share_of_its_oxygens_on_Si": 0.6, "share_of_its_oxygens_on_Hf": 0.27}, "Ta": {"effective_coordination_number": 4.62, "oxygen_bond_angstrom": 1.918, "share_of_its_oxygens_on_Si": 0.35, "share_of_its_oxygens_on_Hf": 0.41}}, "Si_O_Si_bridges": 41, "oxygens_on_one_Si": 15, "O_O_bonds": 0}, "HSE06_on_that_structure": {"vacuum_step_hafnia_less_silica_eV": -1.277, "slab_gap_eV": 4.79}, "structure_from_the_learned_potentials": {"cell_angstrom": [10.5, 10.5, 29.0], "elements": "O Si Si Si O O O Si O O O O O O O Si O O Si Si O O Si O O Si O O Si O Si O Si O Si O O O Si O O O O O Si Si O O O Si O O O O Si O O Si O O O O O Si O Si O Si Si Si O O O O Hf O O O Hf Hf O Hf O Hf Hf O O Hf O O O O Hf O O O O Hf Hf O O O Hf O O Hf O O O O Hf O Hf Hf O O Hf Hf Hf O O O O O O O O O Hf O O Hf Hf Hf Hf O O O O Hf O O O O Ga O Ga O O O Ta O O Ta O O O O O Ta O O O Ga O Ta O Ga", "tags": "000101011001010100111011011100010111100000010000100101010111101011000101121212111112222212121112122222221121222112121211212212111121221211222111111111111111111111111111", "positions_angstrom": [[7.743, 0.365, 5.483], [9.655, 6.299, 8.102], [7.18, 1.645, 6.358], [8.665, 6.835, 10.995], [1.966, 5.513, 5.685], [2.815, 3.658, 9.712], [10.245, 7.582, 7.317], [2.592, 9.763, 10.205], [2.201, 0.901, 10.646], [6.762, 8.245, 5.288], [7.498, 1.3, 7.936], [10.211, 0.045, 10.433], [8.402, 5.485, 7.451], [3.403, 10.04, 13.327], [0.429, 5.288, 8.023], [8.398, 2.926, 14.13], [3.124, 0.401, 6.709], [3.268, 7.054, 7.447], [0.026, 9.345, 11.514], [0.512, 9.164, 16.262], [7.06, 7.114, 11.072], [9.973, 4.476, 5.731], [5.48, 6.652, 11.128], [4.683, 7.71, 12.135], [5.882, 6.712, 7.276], [9.292, 10.435, 14.023], [5.257, 8.712, 14.521], [6.911, 10.136, 10.073], [1.796, 0.036, 7.579], [5.55, 1.588, 6.159], [4.544, 6.226, 8.034], [1.574, 8.906, 11.148], [3.195, 3.532, 8.126], [9.146, 6.872, 9.466], [10.481, 6.69, 16.332], [9.489, 6.084, 17.478], [6.932, 0.096, 16.381], [1.057, 1.199, 8.474], [6.973, 10.341, 8.485], [4.412, 6.795, 5.149], [4.245, 4.676, 7.652], [9.366, 8.758, 5.297], [4.045, 2.17, 8.234], [6.187, 2.257, 18.152], [7.913, 9.271, 5.878], [8.308, 4.665, 6.054], [7.144, 5.593, 5.25], [2.264, 9.379, 8.625], [1.235, 7.62, 16.971], [2.872, 6.86, 5.87], [5.365, 10.351, 8.127], [4.797, 6.59, 9.62], [7.734, 9.245, 7.526], [4.168, 9.712, 10.469], [6.051, 6.814, 5.664], [0.066, 2.7, 10.627], [7.751, 3.126, 6.028], [4.705, 9.087, 13.023], [8.574, 1.343, 13.763], [1.787, 1.067, 16.526], [10.456, 10.06, 12.978], [1.903, 3.441, 7.114], [9.492, 8.122, 11.599], [0.908, 4.65, 6.591], [8.142, 9.293, 14.045], [5.53, 0.093, 10.86], [0.64, 10.018, 6.608], [0.274, 8.526, 6.117], [4.538, 0.976, 7.277], [0.642, 1.343, 10.045], [1.712, 7.989, 5.479], [5.207, 1.641, 10.642], [8.825, 7.313, 19.834], [2.19, 5.703, 22.03], [9.762, 2.287, 19.793], [10.163, 2.208, 21.823], [6.608, 5.511, 18.275], [2.191, 9.204, 22.033], [4.833, 2.216, 19.773], [4.978, 5.492, 19.643], [8.76, 0.501, 19.998], [10.07, 5.726, 19.56], [9.984, 0.066, 15.525], [3.657, 9.202, 23.43], [6.321, 0.459, 22.328], [7.436, 2.21, 22.031], [4.908, 5.708, 21.846], [6.321, 7.457, 22.328], [8.462, 9.201, 18.249], [4.952, 0.456, 23.803], [1.37, 5.655, 18.525], [7.767, 3.959, 23.847], [9.908, 9.269, 19.686], [5.952, 3.892, 16.092], [0.692, 3.941, 20.246], [7.434, 9.209, 22.033], [0.41, 9.85, 17.808], [3.656, 2.202, 23.43], [8.913, 2.208, 23.411], [10.206, 7.458, 23.778], [7.765, 0.46, 23.846], [10.162, 5.707, 21.823], [3.655, 5.702, 23.428], [4.908, 9.208, 21.847], [0.822, 7.662, 20.031], [2.14, 0.492, 18.521], [2.508, 7.452, 23.846], [7.123, 7.555, 16.409], [2.509, 3.953, 23.846], [4.952, 7.454, 23.803], [1.077, 0.453, 22.311], [3.451, 2.262, 18.055], [10.348, 1.866, 16.585], [1.076, 3.952, 22.308], [3.516, 3.916, 20.161], [2.508, 0.452, 23.851], [7.466, 3.698, 17.538], [8.913, 5.706, 23.41], [2.169, 3.873, 18.743], [6.07, 3.86, 20.26], [10.207, 3.954, 23.779], [8.5, 3.073, 15.771], [10.204, 0.457, 23.779], [4.952, 3.956, 23.804], [6.06, 7.359, 20.158], [4.909, 2.209, 21.847], [6.107, 0.53, 20.164], [8.752, 1.875, 17.919], [4.544, 9.073, 19.737], [3.68, 7.116, 19.55], [2.191, 2.201, 22.032], [7.31, 7.477, 18.464], [1.076, 7.454, 22.308], [8.912, 9.207, 23.411], [7.274, 0.347, 18.467], [7.435, 5.708, 22.031], [3.914, 4.707, 17.785], [8.836, 4.055, 19.216], [7.766, 7.457, 23.845], [6.321, 3.958, 22.329], [10.162, 9.207, 21.823], [3.632, 0.51, 19.922], [0.85, 0.343, 20.155], [3.122, 4.172, 15.144], [10.316, 4.102, 11.798], [0.573, 5.794, 15.123], [2.107, 7.446, 18.636], [4.12, 1.576, 15.467], [9.858, 8.095, 15.727], [2.955, 9.165, 18.386], [2.609, 0.66, 14.738], [0.654, 3.56, 16.233], [1.522, 2.032, 14.116], [1.304, 4.123, 14.443], [0.777, 2.237, 18.452], [9.096, 5.409, 11.581], [5.937, 9.145, 18.35], [3.913, 2.868, 12.627], [7.063, 3.448, 13.439], [6.872, 9.051, 15.406], [9.789, 3.608, 13.597], [5.399, 5.189, 11.739], [1.782, 9.473, 15.29], [3.551, 2.47, 10.885], [5.804, 10.11, 12.38], [4.258, 3.321, 16.393], [1.392, 4.573, 12.636], [5.491, 3.683, 12.653]]}, "structure_after_r2SCAN": {"cell_angstrom": [10.5, 10.5, 29.0], "elements": "O Si Si Si O O O Si O O O O O O O Si O O Si Si O O Si O O Si O O Si O Si O Si O Si O O O Si O O O O O Si Si O O O Si O O O O Si O O Si O O O O O Si O Si O Si Si Si O O O O Hf O O O Hf Hf O Hf O Hf Hf O O Hf O O O O Hf O O O O Hf Hf O O O Hf O O Hf O O O O Hf O Hf Hf O O Hf Hf Hf O O O O O O O O O Hf O O Hf Hf Hf Hf O O O O Hf O O O O Ga O Ga O O O Ta O O Ta O O O O O Ta O O O Ga O Ta O Ga", "tags": "000101011001010100111011011100010111100000010000100101010111101011000101121212111112222212121112122222221121222112121211212212111121221211222111111111111111111111111111", "positions_angstrom": [[7.743, 0.365, 5.483], [9.655, 6.299, 8.102], [7.18, 1.645, 6.358], [8.733, 6.656, 11.037], [1.966, 5.513, 5.685], [2.807, 3.619, 9.714], [10.245, 7.582, 7.317], [2.634, 9.669, 10.196], [2.226, 0.793, 10.643], [6.762, 8.245, 5.288], [7.498, 1.3, 7.936], [10.28, -0.119, 10.436], [8.402, 5.485, 7.451], [3.372, 9.421, 13.385], [0.429, 5.288, 8.023], [8.327, 2.36, 14.127], [3.124, 0.401, 6.709], [3.268, 7.054, 7.447], [0.114, 9.156, 11.482], [0.287, 8.386, 16.238], [7.131, 6.896, 11.112], [9.973, 4.476, 5.731], [5.577, 6.358, 11.092], [4.737, 7.374, 12.074], [5.882, 6.712, 7.276], [9.235, 9.886, 13.96], [5.445, 8.188, 14.439], [6.921, 10.094, 10.074], [1.796, 0.036, 7.579], [5.55, 1.588, 6.159], [4.544, 6.226, 8.034], [1.656, 8.75, 11.111], [3.195, 3.532, 8.126], [9.167, 6.75, 9.503], [10.15, 5.928, 16.384], [9.172, 5.34, 17.541], [6.993, -0.822, 16.352], [1.057, 1.199, 8.474], [6.973, 10.341, 8.485], [4.412, 6.795, 5.149], [4.245, 4.676, 7.652], [9.366, 8.758, 5.297], [4.045, 2.17, 8.234], [6.031, 1.302, 18.142], [7.913, 9.271, 5.878], [8.308, 4.665, 6.054], [7.144, 5.593, 5.25], [2.264, 9.379, 8.625], [0.931, 6.828, 16.958], [2.872, 6.86, 5.87], [5.365, 10.351, 8.127], [4.852, 6.452, 9.615], [7.734, 9.245, 7.526], [4.204, 9.597, 10.44], [6.051, 6.814, 5.664], [0.055, 2.544, 10.654], [7.751, 3.126, 6.028], [4.788, 8.685, 13.032], [8.466, 0.776, 13.758], [1.615, 0.186, 16.525], [10.544, 9.783, 12.993], [1.903, 3.441, 7.114], [9.576, 7.95, 11.577], [0.908, 4.65, 6.591], [8.211, 8.655, 13.845], [5.542, -0.05, 10.919], [0.64, 10.018, 6.608], [0.274, 8.526, 6.117], [4.538, 0.976, 7.277], [0.659, 1.217, 10.053], [1.712, 7.989, 5.479], [5.237, 1.529, 10.781], [8.615, 6.398, 19.875], [2.001, 4.743, 21.994], [9.561, 1.387, 19.773], [9.974, 1.248, 21.788], [6.418, 4.573, 18.25], [2.002, 8.243, 21.997], [4.633, 1.286, 19.729], [4.769, 4.556, 19.604], [8.583, -0.411, 19.956], [9.868, 4.84, 19.582], [9.841, -0.632, 15.504], [3.467, 8.242, 23.395], [6.132, -0.501, 22.293], [7.247, 1.25, 21.995], [4.719, 4.748, 21.81], [6.132, 6.497, 22.293], [8.296, 8.252, 18.248], [4.762, -0.504, 23.767], [1.14, 4.791, 18.485], [7.578, 2.999, 23.811], [9.724, 8.342, 19.677], [5.811, 2.94, 16.083], [0.508, 3.019, 20.198], [7.244, 8.249, 21.998], [0.191, 9.032, 17.784], [3.467, 1.242, 23.395], [8.724, 1.247, 23.375], [10.016, 6.498, 23.742], [7.576, -0.5, 23.81], [9.973, 4.746, 21.788], [3.466, 4.742, 23.392], [4.719, 8.248, 21.812], [0.635, 6.738, 20.006], [1.966, -0.432, 18.515], [2.319, 6.492, 23.811], [6.954, 6.648, 16.342], [2.319, 2.992, 23.81], [4.763, 6.494, 23.768], [0.887, -0.508, 22.276], [3.284, 1.36, 18.003], [10.248, 1.149, 16.59], [0.887, 2.992, 22.273], [3.313, 2.974, 20.061], [2.319, -0.508, 23.816], [7.281, 2.787, 17.55], [8.724, 4.746, 23.375], [1.917, 2.976, 18.622], [5.879, 2.917, 20.218], [10.018, 2.994, 23.744], [8.501, 2.428, 15.782], [10.015, -0.503, 23.743], [4.763, 2.996, 23.769], [5.864, 6.425, 20.11], [4.72, 1.249, 21.812], [5.917, -0.438, 20.135], [8.601, 1.007, 17.868], [4.387, 8.134, 19.686], [3.482, 6.187, 19.502], [2.002, 1.241, 21.997], [7.145, 6.533, 18.402], [0.887, 6.493, 22.273], [8.723, 8.247, 23.375], [7.113, -0.585, 18.448], [7.246, 4.748, 21.996], [3.738, 3.835, 17.751], [8.652, 3.162, 19.207], [7.577, 6.497, 23.81], [6.132, 2.998, 22.294], [9.972, 8.247, 21.788], [3.454, -0.43, 19.886], [0.688, -0.631, 20.146], [3.028, 3.489, 15.15], [10.264, 3.836, 11.916], [0.239, 4.971, 15.242], [1.909, 6.541, 18.587], [3.851, 0.78, 15.399], [9.524, 7.362, 15.762], [2.767, 8.234, 18.34], [2.325, -0.12, 14.721], [0.814, 2.799, 16.509], [1.3, 1.416, 14.246], [1.22, 3.445, 14.535], [0.598, 1.278, 18.483], [9.206, 5.263, 11.668], [5.769, 8.23, 18.296], [3.85, 2.76, 12.6], [7.013, 2.961, 13.464], [7.082, 8.183, 15.338], [9.692, 3.059, 13.571], [5.598, 4.84, 11.59], [1.537, 8.63, 15.211], [3.527, 2.394, 10.858], [5.764, 9.845, 12.405], [4.083, 2.48, 16.369], [1.362, 4.091, 12.816], [5.539, 3.318, 12.53]]}, "run_times": ["melt and quench of 2 cells with the learned potential PET-MAD, 64 runs (168 atoms): 1,980 to 5,431 s each on 4 vCPUs (AMD EPYC, Intel Xeon).", "r²SCAN relaxation, 128 runs (168 atoms): 87 to 1,129 s each on 16 vCPUs (AMD EPYC, Intel Xeon).", "HSE06 single point, 4 runs (168 atoms): 411 to 964 s each on 16 vCPUs (AMD EPYC, Intel Xeon)."]}